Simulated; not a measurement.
{"formula": "ThOsH6", "space_group": "R-3m", "property": "band gap", "method": {"name": "HSE06, without phonons or spin–orbit coupling, but for the values that name the coupling", "program": "dft", "known_error": "In our tests on 13 compounds of Ru, Rh or Os without moments, to which it gave under 2.3 eV, HSE06's gap was always wider than the measured one, by 0.35 eV on average."}, "notes": ["If this gap lies between the filled and the empty d levels of Os, excitations within that shell can absorb light far below it.", "HSE06's band edges were sought on its k-mesh, at points where the ground state's bands lie at or near their edges, and where its own levels pointed to a narrower gap. So a place that symmetry doesn't fix is usually taken from those bands, and is only rough.", "The change that spin–orbit coupling makes to the gap is from HSE06 made self-consistent with it.", "Coordinates of k are in the reciprocal axes of the conventional cell."], "structure": {"cell": {"a": 4.546, "c": 11.63}, "sites": [["Th", "3a", 0, 0, 0], ["Os", "3b", 0, 0, 0.5], ["H", "18h", 0.1533, 0.8467, 0.2447]], "relaxed_in": "r²SCAN", "starting_structure": "a calculated one from the Alexandria database"}, "values": {"band_gap_eV": 3.21, "gap_type": "indirect", "valence_top_at": "near k = (0.34, 0, 1.4)", "conduction_bottom_at": "near k = (0, 0.27, 0.07)", "least_direct_gap_eV": 3.69, "least_direct_gap_at": "near k = (0.2, 0.15, 0.02)", "band_gap_with_spin_orbit_eV": 3.13, "least_direct_gap_with_spin_orbit_eV": 3.61}, "ground_state": {"method": "r²SCAN", "program": "dft", "energy_above_hull_meV_per_atom": 0, "band_gap_eV": 2.42, "band_gap_with_spin_orbit_eV": 2.37, "magnetic_order": "none"}, "run_times": {"this_property": ["HSE06 single point with band energies, 2 runs (8 atoms): 10 s (5×5×5 k-mesh, bands at 8 k-points) and 12 s (4×4×4 k-mesh, bands at 4 k-points) on 16 vCPUs.", "HSE06+SOC single point with band energies (8 atoms, 4×4×4 k-mesh, bands at 4 k-points): 39 s on 16 vCPUs (Intel Xeon).", "Together these used 16 vCPU-minutes."]}}